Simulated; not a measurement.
{"formula": "Ba3CaNi", "space_group": "Pm-3m", "property": "electric field gradients and quadrupole couplings", "method": {"name": "r²SCAN", "program": "dft", "known_error": "In our tests on 74 crystals, 83 quadrupole couplings of various elements lay typically 10% from the measured ones, and within 25% four times in five, though small ones can be far off."}, "notes": ["The gradients are for atoms at rest. Vzz is the tensor's principal value of largest size. A coupling is the size of eQVzz/h, for the isotope's tabulated quadrupole moment Q (Stone, IAEA, INDC(NDS)-0833, 2021)."], "values": {"sites": {"Ba": {"Vzz_1e21_V_per_m2": -3.86, "asymmetry": 0.0, "Vzz_axis": "along ⟨100⟩ (towards a neighbouring Ni)", "isotope": "137Ba", "quadrupole_coupling_size_MHz": 22.0, "highest_NQR_line_MHz": 11.0}, "Ca": {"Vzz_1e21_V_per_m2": 0.0}, "Ni": {"Vzz_1e21_V_per_m2": 0.0}}}, "structure": {"cell": {"a": 6.206}, "sites": [["Ba", "3c", 0, 0.5, 0.5], ["Ca", "1a", 0, 0, 0], ["Ni", "1b", 0.5, 0.5, 0.5]], "relaxed_in": "r²SCAN", "starting_structure": "a calculated one from the Alexandria database"}, "ground_state": {"method": "r²SCAN", "program": "dft", "energy_above_hull_meV_per_atom": 105, "magnetic_order": "none"}, "notes_on_the_results": {"notes": ["Among the atoms of Ba, Vzz lies along 3 different directions."]}, "run_times": {"this_property": ["r²SCAN single point with electric field gradients, 2 runs (5 atoms): 12 s (864 k-points) and 18 s (13×13×13 k-mesh) on 4 vCPUs (AMD EPYC)."]}}